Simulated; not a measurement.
{"material": "amorphous C₅₆B₃₅N₉ at 2.720 g/cm³", "nominal_atomic_percent": {"B": 35.0, "C": 56.0, "N": 9.0}, "how_its_cells_were_made": "Learned potentials (NEPs) cooled 6 melts of about 100 atoms (starting temperature 4500 to 4800 K) at 9.8 to 10 K/ps, at the stated density. Of several coolings of each, the amorphous one of lowest energy was annealed by the learned potential PET-MAD. The amorphous ones were 6 from NEP89. VASP, in r²SCAN+rVV10 without spin, then relaxed each glass's atoms at 0 K. Springs hindered gas molecules from forming while it was hot. The density is an input. So fast a quench leaves far more dangling bonds than a real film has, and the composition may really crystallise or unmix.", "cell": "Number 5 of 6. One cell's values scatter about the glass's.", "atoms_in_the_cell": {"B": 35, "C": 56, "N": 9}, "structure": {"method": "A learned potential's quench, last relaxed in r²SCAN+rVV10 by our DFT code.", "cubic_cell_side_angstrom": 8.957, "positions_angstrom": {"B": [[6.18, 8.71, 4.3], [6.02, 8.33, 8.29], [6.49, 8.06, 1.86], [5.1, 7.42, 6.39], [3.31, 0.6, 4.18], [4.75, 5.42, 3.55], [7.7, 7.31, 5.39], [3.16, 3.94, 1.37], [5.57, 6.1, 1.49], [5.93, 3.48, 2.48], [4.25, 7.6, 3.01], [7.52, 5.25, 1.28], [7.83, 1.99, 7.23], [4.12, 6.43, 7.46], [7.37, 0.99, 5.91], [7.14, 3.86, 7.06], [8.2, 3.7, 3.48], [2.14, 4.73, 6.28], [5.11, 1.05, 2.78], [4.25, 3.43, 6.52], [8.64, 2.45, 5.63], [8.2, 2.22, 0.75], [1.19, 2.54, 8.72], [4.03, 8.66, 8.48], [0.22, 0.29, 8.15], [0.59, 7.76, 8.94], [1.47, 8.24, 7.42], [7.07, 5.87, 3.43], [5.88, 4.94, 5.55], [0.37, 3.48, 1.43], [6.11, 2.51, 4.92], [0.02, 1.91, 2.48], [2.0, 3.65, 3.43], [1.1, 4.76, 0.2], [2.59, 7.37, 5.04]], "C": [[1.99, 5.82, 8.49], [6.84, 0.0, 0.64], [0.53, 4.74, 6.6], [4.27, 3.54, 0.27], [2.69, 6.65, 0.59], [6.61, 2.67, 0.25], [3.56, 1.56, 2.87], [7.72, 0.21, 3.88], [3.08, 5.63, 1.68], [7.23, 7.44, 7.94], [4.19, 2.15, 8.67], [3.77, 7.24, 8.75], [8.0, 8.31, 8.75], [6.45, 2.55, 7.72], [2.07, 5.12, 3.89], [4.31, 4.46, 7.9], [4.3, 6.23, 2.32], [1.0, 6.74, 7.82], [6.38, 1.88, 2.48], [6.79, 1.46, 1.05], [8.34, 8.81, 5.47], [0.11, 7.24, 3.29], [4.91, 2.18, 7.33], [1.11, 6.8, 2.39], [4.67, 3.86, 3.6], [3.41, 3.13, 2.97], [0.99, 1.67, 5.56], [5.62, 5.18, 8.05], [1.61, 7.63, 1.2], [4.96, 8.71, 7.2], [3.0, 5.35, 7.48], [7.59, 2.68, 4.46], [4.74, 0.97, 6.39], [5.68, 3.67, 0.9], [7.63, 1.64, 3.35], [2.0, 5.83, 2.66], [6.12, 5.07, 0.48], [2.33, 2.09, 5.87], [5.84, 1.03, 5.31], [3.01, 0.9, 1.59], [8.81, 8.59, 3.12], [8.55, 3.74, 6.45], [6.57, 5.28, 6.94], [8.95, 1.77, 8.33], [3.7, 1.0, 0.29], [0.82, 0.3, 5.63], [1.9, 0.06, 1.78], [0.05, 5.99, 7.1], [7.63, 6.41, 7.01], [0.76, 0.53, 2.51], [1.8, 3.42, 0.66], [5.15, 3.66, 5.17], [3.2, 0.89, 5.76], [2.14, 8.58, 6.03], [2.3, 5.78, 5.04], [5.86, 6.02, 4.49]], "N": [[5.41, 8.53, 2.84], [7.26, 4.5, 2.7], [3.34, 8.09, 4.01], [6.86, 6.67, 2.04], [6.04, 7.37, 5.15], [8.25, 6.53, 4.17], [8.84, 4.82, 0.86], [2.77, 3.29, 6.15], [0.61, 3.29, 2.95]]}}, "density": {"method": "It's an input.", "g_per_cm3": 2.72}, "pressure": {"method": "The static pressure at that density, in r²SCAN+rVV10 by our DFT code.", "known_error": "It was within 1.5 GPa of VASP's in 19 films. It depends on the quench, and isn't a prediction of a deposited film's stress.", "gpa": 5.0}, "thermal_conductivity": {"method": "Calculated by the harmonic theory of Allen and Feldman, in r²SCAN+rVV10 without spin, by our plane-wave PAW DFT code. That relaxed the cell's atoms again at its volume, to 0.003 eV/Å, and found its force constants by perturbation theory, at 500 eV and the k-point (¼, ¼, ¼). They were interpolated to 4×4×4 wavevectors. The long-ranged forces of the Born charges are left out in this cell, where the filled and empty levels at that k-point, which may be a defect's, lie within 0.5 eV, and the levels there are smeared by 0.05 eV. A mode's diffusivity sums its couplings to the others by the heat flux, and we gave that sum's delta function a Gaussian's standard deviation of 2.5 meV, which is four spacings of the lower half of the modes. The modes have Bose–Einstein statistics, and the structure is frozen at every temperature. Anharmonicity, the long free paths of sound waves, any electrons' heat and a film's interfaces are left out.", "known_error": "It failed its check, and can read far too low. For 17 films of silicon nitride, silicon and carbon at room temperature, it gave a median 0.7 of the measured value, and 0.4 to 1.0 for eight in ten. It told them apart no better than one constant does. Hydrogenated silicon came out at a third of the measured value, and a bulk diamond-like carbon at under a tenth. Three carbon films read 0.8 to 1.5 at room temperature, and 0.4 to 0.9 at 100 K.", "cautions": ["Some of these results are doubtful; see the notes after them."], "at_300_k_w_per_m_k": 1.93, "along_x_y_and_z_at_300_k_w_per_m_k": [1.9, 2.18, 1.73], "by_temperature_w_per_m_k": {"100 K": 0.46, "150 K": 0.869, "200 K": 1.28, "250 K": 1.64, "300 K": 1.93, "400 K": 2.37, "500 K": 2.64, "600 K": 2.82}, "notes_on_the_results": {"cautions": ["In this cell, halving or doubling the Gaussian changes the value at 100 K by 27%."]}}, "run_times": ["r²SCAN+rVV10 relaxation, perturbation theory and Allen–Feldman sums in our DFT code (100 atoms): 308 s on 16 vCPUs (Intel Xeon)."]}